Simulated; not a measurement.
{"formula": "AuInTe2", "space_group": "I-42m", "property": "lattice thermal conductivity", "of": {"temperature_K": 300}, "method": {"name": "the phonons' Boltzmann equation with three-phonon, four-phonon and isotope scattering, and wave-like tunnelling between branches, on forces from r²SCAN+rVV10", "program": "The DFT code, phono3py 4.13 and FourPhonon 1.3, with our own scripts for the force constants", "known_error": "In our test of r²SCAN near 300 K on 7 crystals with such strongly damped phonons, it was typically a factor of 1.4 from the measured value, and mostly too low."}, "notes": ["The crystal is taken as perfectly ordered, and any mixing of its elements on one kind of site, as in a solid solution, would usually lower the conductivity, and greatly if their masses differ widely.", "The conductivity is a mean over directions, for the perfect lattice as it is at 0 K, whether or not that survives to this temperature.", "The force constants were fitted to the forces in 140 randomly displaced supercells, with Born charges found by perturbation theory with r²SCAN.", "The strongest bonds set the cubic forces' share, which says little of a loosely held atom.", "The carriers' medians are weighted by the heat that each mode carries, and that of the free path needn't be the product of the other two. These medians follow whichever modes still carry the heat, so more scattering can raise them.", "The carriers' speed along a direction is only its part that way, and the figures that name no direction are of the mean.", "Branches are counted from the lowest at each wavevector.", "The phonons' mesh has 1,210 wavevectors, and a listed mode's share of the heat is that of all its equivalent wavevectors together. The modes nearest Γ also stand for the longer waves that the mesh misses, so their shares, and those of the lowest frequencies, depend on the mesh. The four-phonon rates are sampled at random, so the lifetime and share of a mode that is scattered mostly that way can be far off.", "Tunnelling between branches is in the conductivity, and is left out of the shares of the heat and of the medians.", "Wavevectors q are in the reciprocal axes of the conventional cell.", "The values leave out spin–orbit coupling.", "The remaining notes are on the crystal's structure and ground state.", "The gap in r²SCAN+rVV10 is typically 20 to 30% too narrow, by our tests."], "caution": "Some of these results are doubtful; see the notes after them.", "structure": {"cell": {"a": 6.231, "c": 13.747}, "sites": [["Au", "4e", 0, 0, 0.1033], ["In", "4d", 0, 0.5, 0.25], ["Te", "8i", 0.2084, 0.2084, 0.3784]], "relaxed_in": "r²SCAN+rVV10", "starting_structure": "a calculated one from the Open Quantum Materials Database"}, "values": {"conductivity_W_per_m_K": 1.8, "conductivity_by_axis_W_per_m_K": {"a": 2.3, "b": 2.3, "c": 0.72}, "isotopically_pure_conductivity_W_per_m_K": 1.8, "conductivity_in_100_nm_grains_W_per_m_K": 1.3, "conductivity_by_axis_within_one_100_nm_grain_W_per_m_K": {"a": 1.8, "b": 1.8, "c": 0.41}, "frequency_below_which_heat_is_carried_in_100_nm_grains_cm-1": {"50%": 25, "90%": 52}, "percent_of_heat_by_the_lowest_three_branches_in_100_nm_grains": 60, "lattice_thermal_diffusivity_mm2_per_s": 1.5, "isochoric_heat_capacity_MJ_per_m3_K": 1.21, "heat_carriers": {"median_free_path_nm": 25, "median_speed_km_per_s": 1.4, "median_lifetime_ps": 18, "percent_of_heat_capacity_that_carries_half_the_heat": 2.2}, "heat_carriers_along_the_best_direction": {"median_speed_km_per_s": 1.1, "median_lifetime_ps": 15, "percent_of_heat_capacity_that_carries_half_the_heat": 1.8}, "heat_carriers_along_the_worst_direction": {"median_speed_km_per_s": 0.98, "median_lifetime_ps": 55, "percent_of_heat_capacity_that_carries_half_the_heat": 0.16}, "frequency_below_which_heat_is_carried_cm-1": {"50%": 21, "90%": 48}, "percent_of_heat_by_frequency_cm-1": {"0 to 20": 43, "20 to 30": 24, "30 to 40": 16, "40 to 50": 8, "50 to 60": 4, "over 60": 4}, "percent_of_heat_by_branch": {"1": 28, "2": 23, "3": 17, "4": 5, "5": 5, "6": 8, "7 to 24": 14}, "modes_that_carry_the_most_heat": [{"branch": 2, "at": "q = (1/11, 0, 1/5)", "equivalent_wavevectors": 8, "frequency_cm-1": 12, "speed_km_per_s": 2.0, "lifetime_ps": 50, "percent_of_heat": 2.0}, {"branch": 3, "at": "q = (1/11, 0, 1/5)", "equivalent_wavevectors": 8, "frequency_cm-1": 13, "speed_km_per_s": 1.8, "lifetime_ps": 56, "percent_of_heat": 1.9}, {"branch": 1, "at": "q = (2/11, 1/11, 2/5)", "equivalent_wavevectors": 16, "frequency_cm-1": 13, "speed_km_per_s": 2.1, "lifetime_ps": 28, "percent_of_heat": 1.7}, {"branch": 2, "at": "q = (2/11, 1/11, 0)", "equivalent_wavevectors": 8, "frequency_cm-1": 12, "speed_km_per_s": 2.7, "lifetime_ps": 30, "percent_of_heat": 1.7}, {"branch": 2, "at": "q = (1/11, 1/11, 1/5)", "equivalent_wavevectors": 8, "frequency_cm-1": 11, "speed_km_per_s": 1.5, "lifetime_ps": 84, "percent_of_heat": 1.7}, {"branch": 1, "at": "q = (2/11, 1/11, 1/5)", "equivalent_wavevectors": 16, "frequency_cm-1": 11, "speed_km_per_s": 1.8, "lifetime_ps": 34, "percent_of_heat": 1.6}, {"branch": 3, "at": "q = (1/11, 0, 0)", "equivalent_wavevectors": 4, "frequency_cm-1": 11, "speed_km_per_s": 2.2, "lifetime_ps": 58, "percent_of_heat": 1.6}, {"branch": 3, "at": "q = (0, 0, 1/5)", "equivalent_wavevectors": 2, "frequency_cm-1": 11, "speed_km_per_s": 2.1, "lifetime_ps": 120, "percent_of_heat": 1.6}], "heat_capacity_weighted_anharmonic_linewidth_percent_of_frequency": 4.1, "that_linewidth_without_four_phonon_scattering_percent": 1.4, "cubic_forces_at_classical_thermal_displacements_percent_of_harmonic": 23, "four_phonon_percent_of_heat_carrying_phonons_scattering": 16, "tunnelling_percent_of_conductivity": 6}, "ground_state": {"method": "r²SCAN+rVV10", "program": "dft", "energy_above_hull_meV_per_atom": 8, "magnetic_order": "none"}, "notes_on_the_results": {"notes": ["The conductivity would be 20% higher without four-phonon scattering, and 2% lower in the relaxation-time approximation.", "Our own correction for the longest sound waves, which phono3py's mesh samples poorly, gives 7% of the conductivity.", "The grains' walls are taken to scatter every phonon. The conductivity in grains includes 0.11 W/(m K) of tunnelling, which was calculated again with the walls' scattering added to the modes' widths. The values by axis within one grain include tunnelling.", "Tunnelling isn't calculated again for the mean values without four-phonon scattering and with one isotope of each element, but is held at 0.11 W/(m K).", "By the fitted force constants, the lowest optical mode at Γ is 32 cm⁻¹, moving the atoms mostly perpendicular to c, with 47% of its kinetic energy on Au, 43% on Te and 10% on In; and the lowest mode of the waves that double the cell, at the zone-boundary point q = (0, 0, 1), is 13 cm⁻¹, moving the atoms mostly perpendicular to c, with 44% of its kinetic energy on Te, 37% on Au and 19% on In. Under 40 cm⁻¹ the fit can be off by tens of cm⁻¹, and can hide a weak instability. A mode can be low because its atoms are heavy, so these shares needn't show which atom is held most loosely.", "At 300 K its phonons are strongly damped. Heat then also shifts their frequencies, which is left out, and can change the value by a third or more.", "A separate calculation of its harmonic spectrum, by frozen waves, found no imaginary mode at its own wavevectors."]}, "run_times": {"this_property": ["Drawing of randomly displaced supercells: 1 s on 4 vCPUs (Intel Xeon).", "r²SCAN+rVV10 single point, 110 runs: from 8 s (40 atoms, 4 k-points) to 26 s (40 atoms, 12 k-points) on 16 vCPUs (AMD EPYC), summing to 25 min.", "r²SCAN+rVV10 single point, 34 runs: from 15 s (24 atoms, 6 k-points) to 26 s (32 atoms, 4 k-points) on 4 vCPUs (AMD EPYC), summing to 11 min.", "r²SCAN DFPT permittivity and Born charges with their ground state (8 atoms, 75 k-points, further k-points of its own for the field's response): 21 s on 16 vCPUs (AMD EPYC).", "phono3py and FourPhonon, phonon Boltzmann transport with three-phonon scattering and randomly sampled four-phonon processes, after a fit of force constants to given forces (8 atoms, 1,210 three-phonon q-points): 3.4 min on 16 vCPUs (AMD EPYC).", "Together these used 8.4 vCPU-hours."]}}